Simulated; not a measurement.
{"film": "amorphous In–W oxide (In:W = 14:1)", "defect": "one added H", "series": "Added H atoms in amorphous In–W oxide (In:W = 14:1), from site to site", "method": "Plane-wave PAW DFT in our DFT code, at the one k-point (¼, ¼, ¼) and at the film's own fixed lattice. r²SCAN found the structures, with the middle of a smooth cutoff at 330 eV in the searches and then at 540 eV. HSE06, DD-PBE0 and HISS are single points at those structures, at 510 eV. DD-PBE0 has 1/ε∞ = 0.24 of exact exchange, by the film's calculated ε∞, and HISS is a double range-separated hybrid. An even number of electrons was relaxed without spin, and then tested for a lower magnetic state in r²SCAN, but in the hybrids' single points only at saddles with a narrow gap, and where W has about a fifth or more of r²SCAN's highest filled level. \"HSE06, relaxed\" is no single point, but has each structure converged again in HSE06. At each charge DFT relaxed starting structures about the site, and for a full shell that stayed there a learned potential proposed more. The lowest form at the site was taken, which needn't be the lowest in the cell. Where hops were searched, it then settled, step by step, into any lower minimum that it reaches with its electrons kept, either over less than 0.2 eV or, if that minimum is no hop away, by a way no higher than its lowest hop. Values are for the settled form unless they say otherwise. No search was made for single electrons on one or two W ions, which r²SCAN may not hold. H was searched throughout one sphere, of radius 3.5 Å about an O, so its forms lie at different places. At +1 it's a hydroxyl. At −1 it was searched as H⁻ on metal, and separately as a hydroxyl beside two electrons that metals trap within 4.2 Å of the H, and a level takes the lower of those in each method unless it says otherwise. That second search mostly began by drawing two metals together as the O between them made way, or by making room for a lone pair on any Sn, Sb or Ge. It had no learned potential, hops or settling, so how fast its form arises is unknown, and charge 0 wasn't started from it. A formation energy has the Fermi level at the conduction edge, counts O from ½O₂ and H from ½H₂ at rest, and has Kumagai and Oba's correction for a charge's images. A level (q/q′) is the Fermi level at which those charges tie. Levels are counted from the same method's conduction edge in the perfect cell, with its atoms at rest, so a negative one is in the gap and a positive one in the band. That edge is at Γ, from a 2×2×2 mesh. Electrons that spread over more than a quarter of the atoms are the band's, and give no value. Atoms' shares and charges, lengths and harmonic wavenumbers are r²SCAN's. A free energy adds the ideal gas and three modes for each atom that comes or goes, and no other change in the film's vibrations or edges. To see whether the glass itself had relaxed, each full shell's form was undone, with any missing O put back in the best of up to 25 holes. A form one hop away wasn't, and may include such a gain. It's the end of one of the lowest few hops, and others may end lower. A metal counts as bonded to O and to H within 2.65 and 2.45 Å for In and 2.55 and 2.25 Å for W. A bond to O is broken or made if it passes that by 0.15 Å on both sides. Coordinates are in Å from the O, the vacant site, the H or the middle of two H.", "film's_making": "The film is modelled by 6 cubic and periodic cells of 156 atoms, with no surface and no hydrogen of their own. They're fully oxidised (In at +3, W at +6), so no cation dopes them, and they have no carriers. A learned potential cooled each from a melt, at 30 K/ps from 1,900 to 700 K, at no pressure. Its cations began mixed at random, and cells so small can't show whether they would separate. 1 more of this film's cells was dropped for beginning to crystallise. r²SCAN relaxed the cells to zero pressure, though a cube keeps a shear stress, mostly of 1 to 2 GPa, and aged them: it put a vacancy (neutral, and +2) or a proton at each O, or a hydride beside each metal atom, relaxed, undid that and relaxed again, and kept forms that were over 0.04 eV lower with no O–O or metal–metal bond. A wider search can still find lower ones. A sputtered or ALD film isn't made so, and its structure may differ.", "known_errors": "A random sample of defects was repeated, across some tens of amorphous oxides of In or Sn with various other cations. At the same structures, 34 r²SCAN levels differed in VASP by 0.03 eV, and 70 formation energies by 0.05 (root mean squares; 2 and 4% of the gap). From each method's conduction edge, 136 levels lay on average 0.53 eV higher in r²SCAN than in the RPA with G₀W₀'s edge, and 0.38 higher in HSE06 (20 and 14% of G₀W₀'s gap). DD-PBE0's and HISS's differed from the RPA's by 2 and 4% of it (root mean squares), though their gaps are 19 and 23% wider. None of those was a one-electron level, or that of a hydroxyl's own search. At 16 sites in ten oxides with other cations than In, Ga and Zn, about 50% more starts were added to r²SCAN's search for a hydroxyl at −1. Fourteen kept their energy within 0.05 eV. One came out 0.09 eV higher, and one 0.74 lower, which lowers its level by about a third of r²SCAN's gap. The following tests are of the same methods in amorphous In–Ga–Zn oxides. At 34 sites r²SCAN's search was repeated with twice the effort and another seed. Of their 60 forms, 49 kept their energy within 0.05 eV. Seven came out lower, by up to 0.4 eV (about 30% of r²SCAN's gap), and four higher, by up to 0.75. Forms in five compositions were relaxed again in cells eight times as large, in r²SCAN at the lower cutoff and with no new search. Some bare vacancies then gave their electrons to the band, and fell by 0.4 to 1.5 eV (30% of r²SCAN's gap or more), so the small cell can hold forms that a film wouldn't. They were all three neutral ones whose filled level lay within 0.3 eV of the conduction edge, three of 13 from there to 0.7, and seven of nine at +1 within 0.6, but none of 13 deeper forms. With electrons kept at the defect, 39 levels moved by 0.05 eV (root mean square; 4% of that gap), and 81 formation energies by 0.06, but 20 others, in which more than five atoms move over 0.5 Å, by 0.18 (15%). Those tests were made before the hydroxyl was searched at −1. With about twice the starts its energy stayed within 0.05 eV at 17 of 24 sites, fell at six, by up to 0.3 eV (about 25% of r²SCAN's gap), and rose at one, by 0.4. A site then also starts from the whole cell's other minima, which lowered about one in eight, by a median of 0.3 eV and up to 1.2. Others may be missed by as much. In cells eight times as large, 20 forms with two electrons trapped beside one H were relaxed again too. Five of the nine whose filled level lay over r²SCAN's conduction edge or within 0.3 eV of it gave them to the band, but none of 11 deeper ones. With their electrons kept, their levels moved by 0.05 eV (root mean square; 3% of r²SCAN's gap). With the hydroxyl, 13 r²SCAN levels differed in VASP by 0.02 eV (2% of the gap), and 11 lay on average 0.57 eV over the RPA's, HSE06's 0.36 over, DD-PBE0's 0.04 under and HISS's 0.06 over (19, 12, 1 and 2% of G₀W₀'s gap). The correction for images puts its whole charge at the H, which by a model of two point charges lowers its level by about 0.02 eV.", "lab_check": "Nothing that this method gives for defects in this film has been checked against measurements. Against six measured amorphous oxides with Sn or Mg, HSE06's gaps were on average 31% too narrow, and HISS's and DD-PBE0's 12 and 15% off (root mean squares). What follows is of the same method in oxides of In, Ga and Zn alone. We found no measured thermodynamic level or formation energy of this defect in an amorphous film, so those and their trends with composition are unchecked. r²SCAN and HSE06 make H a shallow donor in crystalline ZnO, In₂O₃ and β-Ga₂O₃, as H or muonium is observed to be, while DD-PBE0 and HISS put its (+1/−1) level 0.3 eV under β-Ga₂O₃'s conduction edge. In dense amorphous InGaZnO₄ each method makes the lowest H⁺ stabler than the lowest H⁻ up to the conduction edge, in all eight cells, and in HSE06 no neutral atom was stable at any of 58 sites, as measured carriers and muons imply. A hydroxyl beside two trapped electrons, which was searched after that check, is stabler than the cell's lowest H⁺ at the edge in one of them in DD-PBE0 and HISS, and in none in r²SCAN or HSE06. With no bar set, H⁻'s filled level there (at the 50 or so sites where it stood out from the valence band) was on average 27% shallower in HSE06 than a measured state that grows with H but may be OH's, and 3 to 6% deeper in HISS and DD-PBE0. Five of hydrogen's harmonic wavenumbers in crystalline ZnO and In₂O₃ were 5.3% from measured ones in r²SCAN (root mean square, with the stretches' anharmonicity taken out), which just misses our bar of 5%. HSE06's gap of amorphous InGaZnO₄ is 21% under measured ones, and DD-PBE0's and HISS's are 8 to 9% over.", "cell": {"atoms": "In56 W4 O96", "side_Å": 12.61, "film's_density_g/cm³": 7.04}, "site": "cell 5, site 91, an O that was chosen at random, apart from its cell's others", "cell's_gap_eV": {"r²SCAN": 1.16, "HSE06": 2.1, "DD-PBE0": 2.7, "HISS": 3.05, "HSE06, relaxed": 2.18}, "calculated_static_permittivity_in_the_correction": 18.3, "charges": [{"charge": "+1", "starting_structures": "56, of which 14 went to another place or bonding", "hydrogen_is": "a hydroxyl", "hydrogen": [{"nearest_O_Å": 1.028, "next_O_Å": 1.42, "between_those_O_Å": 2.45, "nearest_O's_metals": "In at 2.12 Å (5 O), In at 2.16 Å (5 O), In at 2.33 Å (6 O)", "Bader_charge_e": 0.64}], "from_the_chosen_site_Å": 0.54, "film's_change": {"furthest_move": "O by 2.36 Å", "move_over_0.5_Å": "12 O and 7 In", "bonds_broken": "11 In–O and 1 W–O", "bonds_made": "10 In–O"}, "atoms_within_3.5_Å_xyz": "H 0.00 0.00 0.00; O 0.84 -0.39 -0.45; O -1.22 0.60 0.44; In 0.63 0.41 -2.41; O -0.67 -2.52 0.51; In -2.30 -1.26 0.50; In -0.67 1.09 2.36; In 2.71 -0.23 0.60; O 1.60 0.70 2.22; O 0.45 2.31 -1.58; In 0.88 -2.69 -0.82; In -1.48 2.66 -0.45; O -2.26 -1.59 -1.71; O 0.54 -1.78 -2.73", "H's_wavenumbers_cm⁻¹": [2468, 1243, 1156], "formation_energy_eV": {"r²SCAN": -1.19, "HSE06": -1.38, "DD-PBE0": -1.07, "HISS": -1.36, "HSE06, relaxed": -1.31}, "of_which_the_images'_correction_in_r²SCAN_eV": 0.06}, {"charge": "0", "searched_without": "any start from the hydroxyl beside trapped electrons, which with one electron may be a form too, and the lowest", "starting_structures": "2, of which 2 gave electrons to the conduction band", "no_form": "r²SCAN found none here, and the hybrids weren't tried."}, {"charge": "−1", "searched_as": "H⁻ on metal", "starting_structures": "45, of which 12 gave electrons to the conduction band and 3 went to another place or bonding", "hydrogen_is": "H on metal", "hydrogen": [{"nearest_O_Å": 2.376, "its_metals": "In at 1.85 Å (6 O), In at 2.03 Å (5 O)", "Bader_charge_e": -0.45}], "from_the_chosen_site_Å": 1.32, "film's_change": {"furthest_move": "O by 1.21 Å", "move_over_0.5_Å": "5 O and 6 In", "bonds_broken": "5 In–O", "bonds_made": "8 In–O"}, "atoms_within_3.5_Å_xyz": "H 0.00 0.00 0.00; In -0.17 1.77 -0.49; In -0.36 -2.00 -0.10; O -1.11 1.37 1.60; O 1.67 -1.61 -0.71; In 0.39 -0.07 2.42; O -2.35 -1.15 -0.19; O 1.73 1.19 -1.71; O -1.03 0.43 -2.54; O 0.07 -2.08 1.95; O 2.43 -0.03 1.80; O 1.54 2.56 0.71; In 1.66 -0.71 -2.60; In -3.01 0.60 0.95; O -2.62 1.97 -0.61", "H's_wavenumbers_cm⁻¹": [1492, 854, 652], "highest_filled_Kohn–Sham_level_with_over_8%_on_H,_where_near_or_over_the_valence_edge_eV": {"r²SCAN": -1.09, "HSE06": -1.87, "DD-PBE0": -2.47, "HISS": -2.67, "HSE06, relaxed": -1.95}, "formation_energy_eV": {"r²SCAN": 1.56, "HSE06": 1.33, "DD-PBE0": 1.07, "HISS": 0.77, "HSE06, relaxed": 1.23}, "of_which_the_images'_correction_in_r²SCAN_eV": 0.07}, {"charge": "−1", "searched_as": "a hydroxyl beside two trapped electrons", "starting_structures": "94, of which 63 gave electrons to the conduction band, 8 went to another place or bonding and 3 trapped their charge elsewhere in the film", "hydrogen_is": "a hydroxyl", "hydrogen": [{"nearest_O_Å": 0.988, "next_O_Å": 1.73, "between_those_O_Å": 2.7, "nearest_O's_metals": "In at 2.18 Å (6 O), In at 2.20 Å (6 O), In at 2.63 Å (7 O)", "Bader_charge_e": 0.6}], "trapped_electrons": {"of_the_highest_filled_level": "In with 4 O has 18% (and gains 0.56 e), In with 4 O has 17% (and gains 0.56 e)", "closest_of_those_metals": "In–In at 2.73 Å, against 4.72 in the perfect film"}, "from_the_chosen_site_Å": 0.91, "film's_change": {"furthest_move": "In by 2.20 Å", "move_over_0.5_Å": "2 In and 2 O", "bonds_broken": "7 In–O", "bonds_made": "6 In–O"}, "atoms_within_3.5_Å_xyz": "H 0.00 0.00 0.00; O -0.73 -0.13 -0.65; O 0.96 0.54 1.34; In -0.91 0.36 2.42; In -2.07 -1.74 -0.07; In -0.02 0.03 -2.73; O 0.23 1.93 -1.93; O -1.31 -1.60 1.89; In -1.58 2.36 -0.68; In 2.83 -0.26 0.69; O 2.47 -1.76 -0.78; In 1.89 2.41 -0.75; O -2.31 1.77 1.34; O 0.09 3.19 0.48; O 3.11 0.77 -1.28; O -0.81 -3.38 -0.10", "H's_wavenumbers_cm⁻¹": [3231, 1116, 875], "trapped_electrons'_Kohn–Sham_level_eV": {"r²SCAN": -0.17, "HSE06": -0.67, "DD-PBE0": -1.26, "HISS": -1.19, "HSE06, relaxed": -0.83}, "formation_energy_eV": {"r²SCAN": 0.61, "HSE06": 0.15, "DD-PBE0": -0.1, "HISS": -0.38, "HSE06, relaxed": 0.11}, "of_which_the_images'_correction_in_r²SCAN_eV": 0.07, "to_add_for_a_free_energy_eV": {"for its H, against 0.05 bar of H₂": {"100 °C": 0.44}}, "relaxed_at_+1,_in_r²SCAN_at_the_lower_cutoff": {"over_the_form_given_at_+1_eV": 0.2, "film's_furthest_atom_from_its_first_place_Å": 1.6}}], "level_(+1/−1)_from_the_conduction_edge_eV": {"r²SCAN": 0.9, "HSE06": 0.76, "DD-PBE0": 0.49, "HISS": 0.49, "HSE06, relaxed": 0.71}, "that_level_with_each_form_at_−1_eV": {"searched as H⁻ on metal": {"r²SCAN": 1.37, "HSE06": 1.35, "DD-PBE0": 1.07, "HISS": 1.06, "HSE06, relaxed": 1.27}, "searched as a hydroxyl beside two trapped electrons": {"r²SCAN": 0.9, "HSE06": 0.76, "DD-PBE0": 0.49, "HISS": 0.49, "HSE06, relaxed": 0.71}}, "stable_charge_at_the_conduction_edge,_before_any_hop": {"r²SCAN": "+1", "HSE06": "+1", "DD-PBE0": "+1", "HISS": "+1", "HSE06, relaxed": "+1"}, "those_methods_agree_on_it": true, "notes": ["At charge +1, the film doesn't go back once the defect is undone, but in r²SCAN stays 0.77 eV over where it began.", "In the first form at −1, the film doesn't go back once the defect is undone, but in r²SCAN stays 0.18 eV over where it began.", "In the second form at −1, in r²SCAN, the highest filled level lies over the conduction edge or within 0.3 eV of it, so in a larger cell the band may take its electrons.", "In the second form at −1, a start whose charge was trapped further off, and so doesn't count as this defect's, lay 0.2 eV lower in the search."], "note_on_the_runs": "A run of rough relaxations has up to four, with the time of all and the steps of the longest.", "run_times": ["rough r²SCAN relaxations of a search, in our DFT code, 59 runs (156 to 157 atoms): 61 to 3,233 s each on 4 vCPUs (AMD EPYC, Intel Xeon).", "relaxations with a learned potential, and not DFT, 2 runs (157 atoms): 6 to 7 s each on one shared H100.", "r²SCAN relaxation and single point, in our DFT code, 7 runs (156 to 157 atoms): 213 to 817 s each on 8 vCPUs (AMD EPYC, Intel Xeon).", "single points in HSE06, DD-PBE0, HISS, with the search for lower states, in our DFT code, 4 runs (156 to 157 atoms): 42 to 78 s each on one H100.", "HSE06 relaxation and single point, in our DFT code, 4 runs (156 to 157 atoms): 23 to 26 s each on one H100.", "r²SCAN force constants by finite differences, in our DFT code, 3 runs (157 atoms): 895 to 1,113 s each on 8 vCPUs (Intel Xeon).", "the molecule H₂ in each method, in our DFT code (2 atoms): 312 s on 8 vCPUs (Intel Xeon).", "single points in r²SCAN, HSE06, DD-PBE0, HISS, with the search for lower states, in our DFT code (156 atoms): 158 s on one H100.", "single points in HSE06, with the search for lower states, in our DFT code (156 atoms): 36 s on one H100."]}